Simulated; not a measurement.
{"formula": "VRuP2", "space_group": "Pmc2_1", "property": "electric field gradients and quadrupole couplings", "method": {"name": "r²SCAN", "program": "dft", "known_error": "In our tests on 74 crystals, none a known magnet or with a U, 83 quadrupole couplings lay typically 10% from the measured ones, but small ones can be far off, and in four salts with nearly degenerate d orbitals Fe's Mössbauer splittings were mostly 1.6 to 3 times too large."}, "notes": ["The gradients are for atoms at rest. Vzz is the tensor's principal value of largest size. A coupling is the size of eQVzz/h, for the isotope's tabulated quadrupole moment Q (Stone, IAEA, INDC(NDS)-0833, 2021). A site's number counts its element's sites in the structure's order.", "The gradients are those of the magnetic state, whose order, uneven filling of the orbitals or slight distortion can give a site a gradient or an asymmetry that the structure's symmetry forbids. Where it makes a site's atoms differ, the largest is given. An NQR line leaves out the hyperfine field of that order, which would split it.", "The remaining notes are on the crystal's structure and ground state.", "r²SCAN can give a metal moments that are too large, or that the real one lacks, and can choose the wrong order."], "caution": "Some of these results are doubtful; see the notes after them.", "values": {"sites": {"V": {"Vzz_1e21_V_per_m2": 2.97, "asymmetry": 0.87, "Vzz_axis": "along a", "isotope": "51V", "quadrupole_coupling_size_MHz": 3.73, "highest_NQR_line_MHz": 0.734}, "Ru": {"Vzz_1e21_V_per_m2": 6.92, "asymmetry": 0.63, "isotope": "101Ru", "quadrupole_coupling_size_MHz": 77.0, "highest_NQR_line_MHz": 21.6}, "P1": {"Vzz_1e21_V_per_m2": -4.8, "asymmetry": 0.21}, "P2": {"Vzz_1e21_V_per_m2": 5.47, "asymmetry": 0.62}}}, "structure": {"cell": {"a": 3.212, "b": 6.17, "c": 5.43}, "sites": [["V", "2a", 0, 0.0402, 0], ["Ru", "2b", 0.5, 0.4392, 0.0089], ["P", "2a", 0, 0.3193, 0.3152], ["P", "2b", 0.5, 0.1849, 0.6899]], "relaxed_in": "r²SCAN", "starting_structure": "a calculated one, made by putting other elements into a structure from the Materials Project or the Crystallography Open Database and relaxing it with the learned potential PET-OMat"}, "ground_state": {"method": "r²SCAN", "program": "dft", "energy_above_hull_meV_per_atom": 55, "magnetic_order": "antiferromagnetic"}, "notes_on_the_results": {"notes": ["By Löwdin's projections, V's d orbitals hold 4.05 electrons, and dxy + dx²−y² − (dxz + dyz)/2 − dz² is +0.06, with z along the axis of Vzz. These counts move charge from anions to cations, so they compare only between sites with like neighbours, and to about 0.03 electron. A positive imbalance makes Vzz more positive, but uneven p orbitals, which aren't counted, often outweigh it.", "At Ru, P1 and P2, a coarser mesh of k-points may change the gradient by up to a quarter, or by 0.04 × 10²¹ V/m² where it is small.", "Where the asymmetry is near 1, Vzz's sign and axis say little."]}, "run_times": {"this_property": ["r²SCAN single point with electric field gradients, 2 runs (16 atoms, spin-polarised): 51 s (396 k-points) and 82 s (864 k-points) on 16 vCPUs (AMD EPYC).", "r²SCAN single point (16 atoms, 420 k-points, spin-polarised): 85 s on 16 vCPUs (AMD EPYC).", "Together these used 58 vCPU-minutes."]}}